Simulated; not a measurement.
{"formula": "SrLuCuS3", "space_group": "Cmcm", "property": "point defect", "of": {"defect": "Lu on Sr's site"}, "method": {"name": "HSE06 supercell at one k-point, with the atoms held where r²SCAN left them after a search in PBEsol, and corrected for its size", "program": "VASP 6.6.1, with our DFT code for the band gap and the permittivities, and pydefect 0.10.1 for the correction"}, "notes": ["Charges from +1 to −1 were calculated, in a supercell of 60 atoms whose images lie 10.0 Å apart. There, at one mean-value k-point, away from Γ, VASP relaxed ten defect structures with PBEsol, and then, with r²SCAN, the best at each charge that the defect held. A relaxation stops, often at its first step in the second functional, once it is predicted to gain under 4 meV more in the first or 8 meV in the second, and that gain is counted. One that runs out of steps may have up to 50 meV left. The size correction (after Kumagai and Oba) uses a static permittivity of 11.7 to 17.7 by axis.", "Only the nearest neighbours are listed, so longer bonds may be left out.", "A shallow level's depth isn't the hybrid's own, since the model takes its mass and permittivity from the study in r²SCAN.", "The remaining notes are on the crystal's structure and ground state.", "r²SCAN puts Cu's and Ag's filled d levels too high, so such a compound's gap is typically 0.6 to 1.1 eV too narrow, and can close."], "caution": "Some of these results are doubtful; see the notes after them.", "structure": {"cell": {"a": 3.889, "b": 12.977, "c": 10.01}, "sites": [["Sr", "4c", 0, 0.2518, 0.25], ["Lu", "4a", 0, 0, 0], ["Cu", "4c", 0, 0.5283, 0.25], ["S", "4c", 0, 0.9256, 0.25], ["S", "8f", 0, 0.3653, 0.5648]], "relaxed_in": "r²SCAN", "starting_structure": "a measured one from the Crystallography Open Database"}, "values": {"host_band_gap_eV": 2.27, "stable_charges": [1, 0], "transition_levels": [{"charges": "+1/0", "above_valence_band_eV": 2.23, "below_conduction_band_eV": 0.04, "kind": "shallow donor"}]}, "ground_state": {"method": "r²SCAN", "program": "our DFT code", "energy_above_hull_meV_per_atom": 0, "magnetic_order": "none"}, "notes_on_the_results": {"notes": ["VASP then ran HSE06 on two of the defect's structures and on the perfect cell, with the atoms held. Those are the states that were stable in r²SCAN or might become so, and the hybrid hasn't tested any other charge. The valence-band top is the perfect cell's highest level, moved by r²SCAN's step from its k-point to the true top, and the gap of 2.3 eV is HSE06's by our DFT code.", "As the Fermi level rises through the gap, the defect's charge goes from +1 to 0. (+1/0) is shallow: no deeper state of its electron was found, and a hydrogen-like model with a calculated band mass of 0.58 free-electron masses binds it by roughly 0.038 eV. No negative state was found to be stable in the gap.", "Counting from the valence-band top, the study from r²SCAN's energies, in the same gap, has (+1/0) shallow, about 0.038 eV from the conduction-band bottom by a hydrogen-like model.", "At a charge of +1, it has 8 S at 2.85 to 3.56 Å and 3 Cu at 3.36 to 3.69 Å, where Sr had 8 S at 2.98 to 3.48 Å and 3 Cu at 3.49 to 3.59 Å.", "At a charge of −1 the extra electrons spread widely from each of the search's usual starting structures that settled in PBEsol, whose conduction band lies too low. So four distorted starting structures were relaxed again at a k-point where that band lies 0.51 eV higher. None gave a settled structure with those electrons localised in the gap. A DX centre isn't ruled out.", "The remaining notes are on the crystal's structure and ground state.", "An estimate puts this formula's other structure higher. It rests on a stored DFT result in our DFT code's r²SCAN+rVV10, shifted by a fit to the scale of our DFT code's r²SCAN. Only the shift depends on a structure that a learned potential relaxed."], "on_the_method": {"known_error": "This sort of defect wasn't checked systematically, but donors' levels deeper than 0.1 eV were 0.3 eV from measured ones on average, and anion vacancies' 0.5 eV."}}, "run_times": {"this_property": ["Our DFT code, r²SCAN single point (12 atoms, 48 k-points): 11 s on 4 vCPUs (Intel Xeon).", "Our DFT code, HSE06 single point (12 atoms, 48 k-points): 44 s on 16 vCPUs (AMD EPYC).", "Our DFT code, r²SCAN single point with band energies (12 atoms, 96 k-points, bands at 4 k-points): 18 s on 4 vCPUs (Intel Xeon).", "Our DFT code, r²SCAN DFPT Γ-point phonons, permittivity and Born charges with their ground state (12 atoms, 81 k-points, further k-points of its own for the field's response): 51 s on 16 vCPUs (AMD EPYC).", "pydefect, finite-size charge corrections, 10 runs: 2 to 3 s each on 4 vCPUs, summing to 21 s.", "Its runs, timed or not, include those on the perfect crystal, and the semilocal search for the defect's structures."]}}